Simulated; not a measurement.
{"formula": "Mn3VSe8", "space_group": "R-3m", "property": "Bader charges", "method": {"name": "r²SCAN+rVV10, with Bader's analysis of the density", "program": "our DFT code", "known_error": "In our tests on over 100 crystals, our DFT code's and VASP's mean charges of an element differed by 0.01 e in the median, and by about 0.3 e at most, in perchlorates, where our DFT code's match a calculation with all the electrons."}, "notes": ["A Bader charge is not an oxidation state: in a salt it's usually smaller, and in an alloy it also counts how the atoms share the space.", "Our own script averages the atoms' charges, and gives any maximum of the density on a bond between two like atoms of a non-metal or metalloid to those atoms.", "Electrons between the atoms, as in an electride, count as an atom's unless the density has a maximum there.", "The remaining notes are on the crystal's structure and ground state.", "Without a U, r²SCAN+rVV10 can turn an insulating sulfide or selenide with moments into a metal, as r²SCAN did GaV₄S₈ in our tests, though most such metals had no gap in HSE06 either.", "r²SCAN+rVV10 can give a metal moments that are too large, or that the real one lacks, and can choose the wrong order."], "structure": {"cell": {"a": 7.033, "c": 18.01}, "sites": [["Mn", "9d", 0.5, 0, 0.5], ["V", "3b", 0, 0, 0.5], ["Se", "6c", 0, 0, 0.2459], ["Se", "18h", 0.1658, 0.8342, 0.0868]], "relaxed_in": "r²SCAN+rVV10", "starting_structure": "a calculated one from the Alexandria database"}, "values": {"mean_charges_e": {"Mn": 1.14, "V": 1.43, "Se": -0.6}, "mean_basin_volumes_Å3": {"Mn": 10.2, "V": 9.8, "Se": 27.1}}, "ground_state": {"method": "r²SCAN+rVV10", "program": "our DFT code", "energy_above_hull_meV_per_atom": 14, "magnetic_order": "ferromagnetic"}, "run_times": {"this_property": ["Our DFT code, r²SCAN+rVV10 single point with Bader charges (12 atoms, 392 k-points, spin-polarised): 52 s on 16 vCPUs (AMD EPYC)."]}}